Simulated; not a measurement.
{"formula": "EuPd2Si2", "space_group": "I4/mmm", "property": "the optical frequencies, with the atoms that move in each", "method": {"name": "lattice dynamics at Γ, starting from the crystal as relaxed in r²SCAN+D3", "program": "our DFT code", "run_in": "r²SCAN+D3", "as_run": ["Our DFT code calculated the vibrations at Γ from displacements in r²SCAN+D3, for the relaxed crystal, in its magnetic order."], "in_general": "The harmonic frequencies at the zone centre of the primitive cell are calculated in the ground state's own method and magnetic order, for a metal or an insulator. They leave out the longitudinal shift, anharmonicity and the rest of the zone, so they can't show that a crystal is stable. Against 15 or more crystals' measurements, r²SCAN's and HSE06's highest frequency was typically 2 or 3% off, more if soft. Our DFT code gives the force constants, or VASP the forces on displaced atoms, from which our own scripts take them. The scripts impose the crystal's symmetry and the acoustic sum rule, and find the modes."}, "notes": ["Our DFT code calculated the vibrations at Γ from displacements in r²SCAN+D3, for the relaxed crystal, in its magnetic order."], "structure": {"cell": {"a": 4.197, "c": 9.907}, "sites": [["Eu", "2a", 0, 0, 0], ["Pd", "4d", 0, 0.5, 0.25], ["Si", "4e", 0, 0, 0.3794]], "relaxed_in": "r²SCAN+D3", "starting_structure": "a calculated one from the Materials Project"}, "values": {"lowest_optical_vibration_at_Γ_in_cm⁻¹": 115, "highest_vibration_at_Γ_without_the_longitudinal_shift_in_cm⁻¹": 374}, "notes_on_the_results": {"notes": ["Optical vibrations at Γ in cm⁻¹, each with the element that has the largest share of its kinetic energy: 115 (×2, 62% Eu), 118 (100% Pd), 121 (×2, 91% Pd), 138 (64% Eu), 271 (81% Si), 285 (×2, 86% Si), 299 (×2, 91% Si), 374 (100% Si).", "Each element's frequency in cm⁻¹, if one of its atoms moved in every primitive cell, all in step, with the other atoms held, as a root mean square over sites and directions: Eu 103, Pd 133 and Si 290. The root mean square of all the frequencies at Γ, with the three acoustic ones as zero, is 207 cm⁻¹."]}, "run_times": {"this_calculation": ["Our DFT code, r²SCAN+D3 finite-difference Γ-point phonons with their ground state (10 atoms, 486 k-points, spin-polarised): 10 min on 16 vCPUs (Intel Xeon)."]}}